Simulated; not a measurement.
{"formula": "Cs2BaHgF6", "space_group": "Fm-3m", "property": "refractive index and optical absorption", "method": {"name": "r²SCAN by independent particles, moved to HSE06's gap, without excitons, local fields, phonons or spin–orbit coupling", "program": "dft", "known_error": "In our tests on 54 crystals with direct gaps over 1.2 eV, it missed the refractive index measured below the gap by 3% on average, while Abbe numbers were about a quarter too high, and absorption near the edge was often only half the measured."}, "notes": ["If p, d or f levels of Hg form a band edge, spin–orbit coupling mixes them, which can brighten a weak or forbidden transition, though not one that parity forbids.", "The onsets rest on HSE06's gap, which is too narrow in such halides, and leave out excitons, which lower a real edge and so take back part of that error. In our tests on five, that gap lay from 1.5 eV under the measured edge of absorption to 0.3 above it.", "Coordinates of k are in the reciprocal axes of the conventional cell.", "The remaining notes are on the crystal's structure and ground state.", "The gap of a halide in r²SCAN is typically 25 to 35% too narrow, by our tests.", "With spin–orbit coupling a gap in r²SCAN is usually too narrow, so it needn't be nearer the real one than the gap without."], "caution": "Some of these results are doubtful; see the notes after them.", "values": {"refractive_index_at_long_wavelengths": 1.54, "electronic_permittivity": 2.37, "refractive_index_at_589_nm": 1.55, "abbe_number": 61, "onset_of_direct_absorption_at_1_per_μm_eV": 5.71, "onset_above_band_gap_eV": 0.54, "onset_of_direct_absorption_at_10_per_μm_eV": 5.95, "direct_absorption_at_589_nm_per_μm": 0, "efficiency_of_an_ideal_solar_cell_0.5_μm_thick_by_direct_absorption_percent": 0.0}, "structure": {"cell": {"a": 9.626}, "sites": [["Cs", "8c", 0.25, 0.25, 0.25], ["Ba", "4a", 0, 0, 0], ["Hg", "4b", 0.5, 0.5, 0.5], ["F", "24e", 0.2615, 0, 0]], "relaxed_in": "r²SCAN", "starting_structure": "a calculated one from the Alexandria database"}, "ground_state": {"method": "r²SCAN", "program": "dft", "energy_above_hull_meV_per_atom": 60, "magnetic_order": "none"}, "notes_on_the_results": {"notes": ["Every transition is moved up by 1.32 eV, which makes the least direct gap 5.71 eV, as in HSE06. The band gap in HSE06 is 5.17 eV, and without phonons nothing is absorbed between the two.", "The transition across r²SCAN's least direct gap, at a point near k = (0.33, 0, 0), is weak: its Kane energy 2|p|²/m is 0.09 eV, as a mean over polarisations. The first transition at that point whose mean Kane energy is 1 eV or more lies 1.51 eV higher.", "Up to 13 eV, the mean ε₂, smoothed by 0.1 eV, has 5 peaks, of which the lowest in energy and the most prominent are 0.46 at 6.0 eV, 2.1 at 7.5 eV, 1.1 at 8.4 eV and 2.2 at 10.8 eV.", "Spin–orbit coupling, which is left out, narrows the least direct gap by 0.12 eV, and may move the onsets by as much."]}, "run_times": {"this_property": ["HSE06 single point with band energies (10 atoms, 3×3×3 k-mesh, bands at 4 k-points): 5 s on 16 vCPUs (AMD EPYC).", "r²SCAN single point with independent-particle optics (10 atoms, 4×4×4 k-mesh, 93 bands, k·p interpolation between the k-points): 26 s on 4 vCPUs (Intel Xeon).", "r²SCAN single point with independent-particle optics (10 atoms, 4×4×4 k-mesh, 1 k-point for the optics, 27 empty bands): 10 s on 4 vCPUs (Intel Xeon).", "Together these used 3.7 vCPU-minutes."]}}